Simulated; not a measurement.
{"formula": "CuFeO(PO4)", "space_group": "Pnma", "property": "phonon spectrum", "method": {"name": "harmonic phonons by finite displacements in r²SCAN+U", "program": "The DFT code for the forces and phonopy 4.13 for the interpolation, with our own scripts for the force constants and sums", "known_error": "In our tests of r²SCAN on magnetic insulators, mostly with a U, the highest optical frequency at Γ, without any longitudinal shift, was typically 1% from the measured one and at worst 35% (17 crystals), and the entropy, which lacks the spins' part, up to 22% too low (4)."}, "notes": ["The force constants are from frozen waves at 8 distinct wavevectors, on a superlattice that is at least 12 Å across.", "Its magnetic state has less symmetry than its space group, as has any distortion that comes with it, which can split modes, and where it makes two kinds of one named point, the softer is listed.", "The LO–TO splitting is from Born charges and ε∞ found by perturbation theory with PBEsol+U, on the crystal as relaxed in PBEsol+U, with a U of 7 eV on Cu and 3.5 eV on Fe, so the longitudinal modes and the highest frequency are less sure than the rest.", "The optical frequencies at Γ are without the shift of the longitudinal modes.", "The sums over the modes are given whether or not the crystal survives to each temperature, and leave out anharmonicity, thermal expansion and the spins' part.", "An instability between the calculated wavevectors could be missed, as could a weak one to a uniform strain.", "The Debye temperature is that of a Debye spectrum with the same mean frequency, and can lie far from the usual one, which rests on the sound waves.", "The dispersion's lines are in the reciprocal axes of the conventional cell, and run from Γ up to the wave that doubles the primitive cell. A point with * is interpolated, which is least sure for the lowest branches, and can make a real mode imaginary. At ζ = 0 the longitudinal modes have their shift for that direction. The moments make some equivalent directions unlike. Each line is only one of those, and its indices don't say which. Only the lowest and the highest modes are listed, and … stands for the rest.", "Wavevectors q are in the reciprocal axes of the conventional cell.", "The remaining notes are on the crystal's structure and ground state.", "r²SCAN+U can choose the wrong magnetic order, or give one to a crystal that really has none."], "caution": "The crystal's structure or ground state is in some doubt; see the notes after the results.", "structure": {"cell": {"a": 7.584, "b": 6.407, "c": 7.144}, "sites": [["Cu", "4a", 0, 0, 0], ["Fe", "4c", 0.1757, 0.25, 0.287], ["P", "4c", 0.3921, 0.25, 0.8691], ["O", "4c", 0.0687, 0.25, 0.5313], ["O", "4c", 0.2364, 0.25, 0.0042], ["O", "4c", 0.4152, 0.25, 0.3699], ["O", "8d", 0.1236, 0.5564, 0.2399]], "relaxed_in": "r²SCAN+U (U = 2.5 eV on Fe)", "starting_structure": "a measured one from the Crystallography Open Database"}, "values": {"has_imaginary_modes": false, "highest_frequency_cm-1": 1162, "optical_frequencies_at_gamma_cm-1": [90, 94, 110, 114, 125, 128, 141, 142, 146, 150, 152, 160, 163, 168, 173, 174, 176, 185, 190, 195, 196, 196, 197, 207, 211, 214, 235, 238, 244, 248, 259, 271, 280, 286, 291, 303, 305, 321, 325, 332, 336, 342, 345, 349, 362, 363, 365, 376, 380, 395, 396, 422, 424, 444, 460, 464, 471, 475, 478, 490, 493, 532, 557, 562, 566, 567, 569, 573, 575, 579, 581, 590, 597, 616, 619, 622, 627, 965, 967, 972, 977, 980, 984, 986, 990, 1036, 1037, 1067, 1073, 1079, 1100, 1109, 1127], "highest_longitudinal_frequency_at_gamma_cm-1": 1162, "frequencies_at_zone_boundary_cm-1": {"q = (1/2, 0, 0)": [67, 67, 84, 84, 112, 112, 115, 115, 125, 125, 139, 139, 145, 145, 158, 158, 164, 164, 180, 180, 187, 187, 188, 188, 202, 202, 220, 220, 232, 232, 235, 235, 260, 260, 285, 285, 285, 285, 298, 298, 332, 332, 341, 341, 343, 343, 355, 355, 364, 364, 386, 386, 387, 387, 424, 424, 452, 452, 471, 471, 492, 492, 493, 493, 552, 552, 564, 564, 571, 571, 572, 572, 581, 581, 605, 605, 618, 618, 632, 632, 966, 966, 975, 975, 982, 982, 988, 988, 1036, 1036, 1070, 1070, 1101, 1101, 1144, 1144], "q = (0, 0, 1/2)": [79, 80, 83, 84, 100, 102, 116, 117, 117, 117, 137, 138, 144, 147, 154, 156, 156, 156, 165, 166, 192, 193, 208, 208, 212, 213, 215, 215, 217, 218, 240, 241, 270, 270, 280, 280, 281, 282, 294, 294, 322, 322, 334, 335, 340, 340, 365, 365, 365, 366, 395, 396, 414, 414, 418, 419, 455, 457, 465, 466, 471, 471, 494, 494, 552, 552, 554, 557, 563, 565, 578, 582, 583, 583, 592, 592, 616, 620, 636, 637, 968, 968, 973, 973, 982, 984, 994, 995, 1041, 1042, 1079, 1080, 1091, 1092, 1140, 1143], "q = (0, 1/2, 0)": [80, 81, 106, 106, 121, 123, 126, 128, 132, 133, 141, 142, 142, 144, 161, 162, 163, 163, 180, 181, 191, 192, 192, 195, 210, 212, 215, 216, 234, 235, 238, 239, 259, 260, 278, 280, 293, 294, 295, 296, 313, 314, 327, 329, 330, 333, 344, 344, 381, 384, 390, 391, 402, 403, 426, 428, 456, 459, 461, 463, 483, 488, 494, 496, 530, 540, 555, 558, 568, 568, 570, 582, 586, 591, 593, 597, 622, 623, 624, 624, 969, 970, 974, 977, 988, 990, 1011, 1012, 1052, 1053, 1070, 1073, 1088, 1092, 1117, 1119], "q = (1/2, 0, 1/2)": [84, 84, 85, 85, 106, 106, 111, 111, 113, 113, 143, 143, 146, 146, 158, 158, 163, 163, 181, 181, 187, 187, 195, 195, 215, 215, 218, 218, 219, 219, 243, 243, 277, 277, 279, 279, 285, 285, 301, 301, 308, 308, 339, 339, 340, 340, 349, 349, 365, 365, 395, 395, 399, 399, 419, 419, 458, 458, 466, 466, 482, 482, 494, 494, 552, 552, 561, 561, 573, 573, 579, 579, 582, 582, 594, 594, 625, 625, 628, 628, 969, 969, 972, 972, 984, 984, 993, 993, 1045, 1045, 1052, 1052, 1094, 1094, 1157, 1157], "q = (0, 1/2, 1/2)": [92, 93, 99, 101, 118, 119, 124, 126, 126, 126, 134, 136, 141, 141, 169, 169, 170, 171, 176, 177, 188, 189, 199, 200, 214, 216, 229, 230, 230, 231, 244, 245, 264, 265, 266, 266, 288, 289, 296, 298, 302, 303, 312, 312, 331, 333, 358, 358, 378, 379, 401, 402, 410, 411, 422, 422, 454, 456, 464, 464, 480, 484, 490, 492, 538, 544, 553, 562, 567, 570, 573, 573, 580, 581, 596, 598, 620, 623, 633, 634, 970, 970, 973, 975, 987, 988, 996, 996, 1043, 1044, 1078, 1079, 1111, 1112, 1115, 1117], "q = (1/2, 1/2, 0)": [98, 98, 100, 100, 111, 111, 111, 111, 140, 140, 142, 142, 161, 161, 162, 162, 179, 179, 180, 180, 189, 189, 190, 190, 214, 214, 215, 215, 238, 238, 239, 239, 255, 255, 257, 257, 305, 305, 307, 307, 317, 317, 318, 318, 334, 334, 336, 336, 386, 386, 387, 387, 416, 416, 417, 417, 462, 462, 463, 463, 489, 489, 493, 493, 545, 545, 553, 553, 569, 569, 574, 574, 587, 587, 592, 592, 624, 624, 626, 626, 973, 973, 976, 976, 991, 991, 994, 994, 1054, 1054, 1055, 1055, 1115, 1115, 1118, 1118], "q = (1/2, 1/2, 1/2)": [108, 108, 109, 109, 121, 121, 122, 122, 139, 139, 140, 140, 152, 152, 153, 153, 172, 172, 173, 173, 188, 188, 190, 190, 215, 215, 216, 216, 251, 251, 252, 252, 259, 259, 261, 261, 294, 294, 295, 295, 315, 315, 316, 316, 333, 333, 335, 335, 386, 386, 388, 388, 415, 415, 416, 416, 465, 465, 466, 466, 486, 486, 488, 488, 543, 543, 552, 552, 570, 570, 578, 578, 592, 592, 595, 595, 624, 624, 626, 626, 970, 970, 974, 974, 992, 992, 994, 994, 1050, 1050, 1050, 1050, 1121, 1121, 1123, 1123]}, "dispersion_cm-1": {"(ζ, 0, 0)": {"ζ = 0": [0, 0, 0, 90, 94, 110, 114, 125, 128, 141, 142, 146, 150, 159, 160, 163, 168, "…", 1079, 1091, 1109, 1127, 1151], "ζ = 1/4*": [35, 44, 64, 87, 96, 116, 120, 124, 127, 132, 133, 136, 146, 152, 161, "…", 1077, 1094, 1106, 1134, 1150], "ζ = 1/2": [67, 67, 84, 84, 112, 112, 115, 115, 125, 125, 139, 139, 145, 145, 158, 158, 164, 164, 180, 180, 187, 187, 188, 188, 202, 202, 220, 220, 232, 232, "…", 988, 988, 1036, 1036, 1070, 1070, 1101, 1101, 1144, 1144]}, "(0, ζ, 0)": {"ζ = 0": [0, 0, 0, 90, 94, 110, 114, 126, 128, 141, 141, 146, 150, 152, 160, 163, 168, "…", 1073, 1079, 1100, 1109, 1127], "ζ = 1/4*": [42, 56, 98, 108, 110, 112, 118, 119, 130, 132, 138, 139, 143, 154, 156, "…", 1073, 1082, 1098, 1111, 1125], "ζ = 1/2": [80, 81, 106, 106, 121, 123, 126, 127, 132, 133, 141, 142, 142, 144, 161, "…", 1073, 1088, 1092, 1117, 1119]}, "(0, 0, ζ)": {"ζ = 0": [0, 0, 0, 90, 94, 110, 115, 125, 128, 141, 141, 146, 150, 152, 160, 163, 168, "…", 1079, 1085, 1100, 1109, 1162], "ζ = 1/4*": [45, 50, 87, 92, 96, 99, 105, 122, 126, 131, 133, 137, 143, 146, 146, "…", 1080, 1086, 1098, 1122, 1156], "ζ = 1/2": [79, 80, 83, 84, 100, 102, 116, 117, 117, 117, 137, 138, 144, 147, 154, 156, "…", 1080, 1091, 1092, 1140, 1143]}}, "density_of_states": {"bin_width_cm-1": 100, "percent_of_modes": [3, 22, 16, 14, 12, 13, 4, 0, 0, 8, 5, 3]}, "mean_frequency_cm-1": 448, "mean_frequency_by_element_cm-1": {"Cu": 203, "Fe": 247, "P": 641, "O": 499}, "debye_temperature_of_the_mean_frequency_K": 860, "widest_gap_cm-1": 320, "branch_groups": [{"branches": 64, "range_cm-1": [0, 519], "kinetic_energy_percent": {"O": 57, "Cu": 18, "Fe": 18}}, {"branches": 12, "range_cm-1": [530, 606], "kinetic_energy_percent": {"O": 74, "P": 20}}, {"branches": 4, "range_cm-1": [615, 645], "kinetic_energy_percent": {"O": 78, "P": 19}}, {"branches": 16, "range_cm-1": [965, 1162], "kinetic_energy_percent": {"O": 71, "P": 29}}], "zero_point_energy_meV_per_atom": 83.3, "vibrational_free_energy_meV_per_atom": {"50 K": 83, "100 K": 82, "200 K": 75, "298 K": 60, "600 K": -16, "1000 K": -169}, "vibrational_entropy_J_per_K_mol_atoms": {"50 K": 0.8, "100 K": 3.8, "200 K": 10.7, "298 K": 16.8, "600 K": 30.7, "1000 K": 42.5}, "isochoric_heat_capacity_J_per_K_mol_atoms": {"50 K": 2.2, "100 K": 6.8, "200 K": 13.4, "298 K": 17.2, "600 K": 22.1, "1000 K": 23.8}, "isochoric_specific_heat_at_298_K_J_per_g_K": 0.597, "mean_on_site_force_constant_N_per_m": {"Cu": 199, "Fe": 250, "P": 977, "O": 317}, "rms_displacement_along_one_axis_at_298_K_Å": {"Cu": 0.077, "Fe": 0.07, "P": 0.063, "O": 0.087}, "rms_displacement_along_one_axis_at_0_K_Å": {"Cu": 0.041, "Fe": 0.039, "P": 0.038, "O": 0.057}, "rms_displacement_by_axis_at_298_K_Å": {"Cu": {"a": 0.088, "b": 0.071, "c": 0.069}, "Fe": {"a": 0.074, "b": 0.066, "c": 0.068}, "P": {"a": 0.068, "b": 0.062, "c": 0.058}, "O": {"a": 0.091, "b": 0.09, "c": 0.079}}}, "ground_state": {"method": "r²SCAN+U", "program": "dft", "energy_above_hull_meV_per_atom": 0, "magnetic_order": "antiferromagnetic"}, "notes_on_the_results": {"notes": ["The zone's boundary is listed only where a wave doubles the cell. The softest mode there has 33% of its kinetic energy on O, 32% on Cu, 22% on Fe and 13% on P, and moves the atoms mostly along b.", "The forces are those of its calculated antiferromagnetic order at 0 K.", "The remaining notes are on the crystal's structure and ground state.", "In its magnetic order, a distortion shifts atoms by up to 0.02 Å, which is averaged out in the structure that is given.", "The crystal has moments on Cu, which has no U, and in our tests on such compounds the gap in r²SCAN+U was typically a third of HSE06's."]}, "run_times": {"this_property": ["r²SCAN+U single point, 433 runs (spin-polarised): from 44 s (64 atoms, 48 k-points) to 12 min (128 atoms, 24 k-points) on 16 vCPUs, summing to 19 h.", "PBEsol+U single point, 3 runs (64 atoms, spin-polarised): from 19 s (18 k-points) to 75 s (60 k-points) on 16 vCPUs (AMD EPYC), summing to 2.0 min.", "PBEsol+U search for the lowest filling of the orbitals (64 atoms, 4 k-points, spin-polarised, light settings): 59 s on 4 vCPUs (AMD EPYC).", "PBEsol+U relaxation (64 atoms, 18 k-points, spin-polarised, 7 steps): 51 s on 16 vCPUs (AMD EPYC).", "PBEsol+U single point with band energies, 2 runs (64 atoms, 60 k-points, spin-polarised): 1.9 min (bands at 43 k-points) and 2.3 min (bands at 38 k-points) on 16 vCPUs (AMD EPYC).", "PBEsol+U DFPT permittivity and Born charges with their ground state (64 atoms, 24 k-points, further k-points of its own for the field's response, spin-polarised): 5.8 min on 16 vCPUs (AMD EPYC).", "phonopy, phonon spectrum and thermal properties from given force constants (32 atoms): 10 s on 4 vCPUs (AMD EPYC).", "phonopy, phonon density of states from given force constants (32 atoms): 4 s on 4 vCPUs (AMD EPYC).", "phonopy, phonon dispersion from given force constants (32 atoms): 2 s on 4 vCPUs (AMD EPYC).", "Together these used 303 vCPU-hours."]}}